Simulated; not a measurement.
{"fragment": "CH3C(C)NC(CH2)NC(CH2)CH2", "formula": "C8H9N2", "face": "η₂-CuAl(001)", "about": "Part of a network of reactions for the thermal atomic layer deposition of CuAl on itself. The slab was cut from the crystal at rev-vdW-DF2's lattice (a = 12.064, b = 4.085, c = 6.914 Å), and is 11.3 Å thick, with its lowest 70% of atoms held and Al and Cu outermost. That cell is monoclinic, with β = 124.9°. In rev-vdW-DF2 it had the lowest surface energy of 43 endings of 6 low-index faces that aren't polar, each in its smallest cell, at chemical potentials midway between those of the film's equilibria with its two neighbouring solids. In rev-vdW-DF2's tests of this slab with Cl, CO and an adatom, a finer k-mesh than the energies' moved an energy of adsorption by up to 0.02 eV (1.6%), a wider cell (where the site was the same) by 0.01 eV (1.1%), and more held layers by 0.05 eV (3.6%), where the percentages are of those energies' mean size. The film is taken to be this form of the crystal, though it may grow in another, or be amorphous.", "method": "Plane-wave PAW DFT. rev-vdW-DF2 made the structures and vibrations, from starts that learned potentials proposed, and r²SCAN+rVV10, optB88-vdW and RPBE are single points on those structures. optB88-vdW is close kin to rev-vdW-DF2, so their agreement shows little, and RPBE has no dispersion, so it binds large fragments too weakly. A star marks what is adsorbed. Each fragment is alone in its cell on a clean face, where a film that grows is crowded and rough. Energies are electronic, with no zero-point energy unless they say so. The slab is Al72Cu66, with its lowest 96 atoms held, in a cell of 1.48 nm² by 30 Å, with a dipole correction. Its k-mesh is 2×2 shifted for structures and 3×3 shifted for energies, which are extrapolated from a Gaussian smearing of 0.2 eV. Each energy had a search for lower electronic states. rev-vdW-DF2's also tested for a magnet, and the other methods have spin only where it found one. Free molecules and solids were relaxed in rev-vdW-DF2 too, in cells and meshes of their own, and each method has one cutoff for them and the slab. Atoms count as bonded within 1.22 times the sum of their covalent radii plus 0.1 Å, and hollows of different stacking aren't told apart. Wavenumbers are with the slab held still, so by the reduced mass the stretch of a bond to one of its atoms is too low, by up to about half where that atom is much the lighter.", "search": "The learned potential PET-MAD relaxed 112 starts, which were made by docking it at random sites. It then tried 96 changes to the lowest. Another learned potential relaxed 144 more starts. DFT relaxed 4 of the proposed structures.", "known_errors": ["Against 9 binding energies of H, O and small molecules on Ru, Rh and Ir, derived from measurements, the mean absolute error was 0.33 eV (29% of the mean size) in rev-vdW-DF2, 0.49 (43%) in r²SCAN+rVV10, 0.33 (29%) in optB88-vdW and 0.29 (25%) in RPBE. In rev-vdW-DF2, all of them were too strong. RPBE's error is mostly that of NH₃ and two alkanes, which it binds too weakly or not at all. In rev-vdW-DF2, 7 differences between them of over 0.2 eV (0.61 on average) were 25% off, and 100% had the right sign. So rev-vdW-DF2 missed our pass mark (0.2 eV and 25%, with differences under 50% off and 85% right in sign). Trends between faces are barely tested. No measured case had a halogen, a precursor or a large ligand, or was on Mo or a compound.", "A random 75 early fragments were searched again, about three times as hard and from another seed. In rev-vdW-DF2 that found a state over 0.1 eV lower (3% of a mean formation energy) in 6 of them, by at most 0.8 eV. The larger ones among them had had about 50 to 65 starts on PET-MAD, where later ones have 112."], "first_starts_that_became_something_else_on_PET-MAD": {"cyclo[C(CH2)N(C(CH2)2)CC(CH3)N]*": 7, "cyclo[C(CH2)CH2CC(CH3)NC(CH2)N]*": 3, "cyclo[C(CH2)CH2N(C(C)(CH3))C(CH2)N]*": 2, "cyclo[C(NC(CH2)(NC(C)(CH3)))CH2CH2]*": 2, "others": 7}, "formation_energy_eV": {"reaction": "8 CH4(g) + 2 NH3(g) → CH3C(C)NC(CH2)NC(CH2)CH2* + 14.5 H2(g)", "rev-vdW-DF2": 8.61, "r²SCAN+rVV10": 9.78, "optB88-vdW": 8.31, "RPBE": 11.86, "range": "3.55 eV, 37% of their mean size (1.47 eV without RPBE)", "signs": "agree"}, "in_rev-vdW-DF2": {"bonded": "C to 2 Al and 2 Cu; C to 1 Al (×3); N to 1 Al (×2); C to 1 Cu", "bonds_to_the_slab_Å": {"C1–Al(s)": [1.91, 2.15], "C1–Cu(s)": [2.15, 2.16], "C2–Al(s)": [2.48], "N7–Al(s)": [1.99], "C9–Al(s)": [2.19], "N12–Al(s)": [1.96], "C14–Cu(s)": [2.18], "C17–Al(s)": [2.12]}, "own_bonds_Å": {"C1–C2": 1.4, "C2–C3": 1.5, "C2–N7": 1.4, "N7–C8": 1.34, "C8–C9": 1.45, "C8–N12": 1.38, "N12–C13": 1.41, "C13–C14": 1.41, "C13–C17": 1.47}, "bader_charge_e": -3.49, "bader_charges_e": {"C1": -1.37, "C2": 0.32, "C3": 0.03, "N7": -1.35, "C8": 0.89, "C9": -0.49, "N12": -1.35, "C13": 0.35, "C14": -0.17, "C17": -0.54}, "work_function_eV": {"clean": 4.1, "with_it": 3.75}, "d_band_centre_of_the_bonded_atoms_when_clean_eV": -3.42, "largest_move_of_a_slab_atom_Å": 0.56, "poses_and_their_eV_above_it_on_the_structures_mesh": [["C to 2 Al and 2 Cu; C to 1 Al (×3); N to 1 Al (×2); C to 1 Cu", 0.0], ["C to 2 Al and 2 Cu; C to 1 Al (×3); N to 1 Al (×2)", 0.15], ["C to 1 Al and 2 Cu; N to 1 Al (×2); C to 1 Cu (×2); C to 1 Al", 0.15], ["C to 2 Al and 2 Cu; C to 1 Al and 1 Cu; N to 1 Al (×2); C to 1 Al (×2)", 0.19]], "structure_Å": "C1 0.00 0.00 0.93; C2 0.80 -0.44 1.99; C3 0.28 -1.11 3.24; H4 -0.22 -0.35 3.85; H5 -0.46 -1.88 2.99; H6 1.08 -1.55 3.85; N7 2.11 0.05 1.90; C8 3.25 -0.64 2.10; C9 3.32 -2.09 2.22; H10 2.48 -2.54 2.77; H11 4.29 -2.44 2.61; N12 4.43 0.04 1.89; C13 4.63 1.41 2.15; C14 5.99 1.79 2.16; H15 6.23 2.79 2.54; H16 6.72 1.02 2.41; C17 3.63 2.48 2.24; H18 3.96 3.28 2.92; H19 2.60 2.18 2.46; Al(s) 1.83 0.67 0.04; Cu(s) -0.39 1.89 -0.02; Cu(s) 0.77 -1.70 -0.14; Al(s) -1.66 -0.51 0.13; Al(s) 2.97 -3.05 0.29; Al(s) 5.21 -0.40 0.14; Cu(s) 6.01 2.01 -0.01; Al(s) 3.76 3.36 0.32"}, "run_times": ["a search for a fragment's poses with the learned potential PET-MAD (157 atoms): 1,693 s on 16 vCPUs (Intel Xeon).", "relaxations with a learned potential, and not DFT (157 atoms): 35 s on one shared H100.", "rev-vdW-DF2 relaxation of a slab, 5 runs (138 to 157 atoms): 83 to 466 s each on 16 vCPUs (AMD EPYC, Intel Xeon).", "rev-vdW-DF2 single point on a slab, with a search for lower electronic states, 3 runs (138 to 157 atoms): 58 to 1,508 s each on 16 vCPUs (AMD EPYC, Intel Xeon).", "r²SCAN+rVV10 single point on a slab, with a search for lower electronic states, 2 runs (138 to 157 atoms): 311 to 411 s each on 16 vCPUs (AMD EPYC).", "optB88-vdW single point on a slab, with a search for lower electronic states, 2 runs (138 to 157 atoms): 233 to 238 s each on 16 vCPUs (Intel Xeon).", "RPBE single point on a slab, with a search for lower electronic states, 2 runs (138 to 157 atoms): 166 to 247 s each on 16 vCPUs (Intel Xeon).", "rev-vdW-DF2 force constants of an adsorbate by finite differences in the DFT code, 4 runs (157 atoms): 880 to 3,037 s each on 16 vCPUs (AMD EPYC, Intel Xeon)."]}